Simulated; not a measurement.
{"formula": "Sc2O3", "space_group": "R-3c", "property": "Seebeck coefficient against doping and temperature", "of": {"carriers": "electrons"}, "method": {"name": "Boltzmann equation at a constant relaxation time, on HSE06's bands with spin–orbit coupling, as our own script fitted them to its levels and r²SCAN's", "program": "The DFT code and BoltzTraP2 26.3.1", "known_error": "In our only tests with gaps over 1 eV in r²SCAN, on three oxides and TiCoSb, whose gaps reach 2.2 eV, it fell short of all 14 measured coefficients, typically by a third."}, "notes": ["BoltzTraP2 interpolated the bands from 220 k-points that symmetry leaves distinct, and misses further points near the edges by about 2 meV.", "Each mass is that of one parabolic band with as many electrons and the same conductivity or Seebeck coefficient.", "The values without an axis are for grains of all orientations side by side.", "While one sign of carrier conducts, the coefficient depends on how the relaxation time changes with energy, and not on its length. The second set of values has scattering in proportion to the density of states, which in doped crystals missed measurements by more, nearly always falling short, and sometimes had the wrong sign.", "Doping only moves the Fermi level in the static crystal's bands, which is crude at 10²¹ per cm³. Phonon drag and polarons are left out, and whether the crystal can be so doped or so heated isn't calculated.", "The remaining notes are on the crystal's structure and ground state.", "The gap in r²SCAN is typically 20 to 30% too narrow, by our tests."], "caution": "Some of these results are doubtful; see the notes after them.", "structure": {"cell": {"a": 5.333, "c": 14.222}, "sites": [["Sc", "12c", 0, 0, 0.1441], ["O", "18e", 0.2992, 0, 0.25]], "relaxed_in": "r²SCAN", "starting_structure": "a calculated one from the Materials Project"}, "values": {"net_doping_per_cm3": [1e+18, 1e+19, 1e+20, 1e+21], "seebeck_coefficient_microvolt_per_K": {"300 K": [-747, -549, -352, -169], "600 K": [-830, -632, -434, -239], "900 K": [-866, -668, -469, -272]}, "seebeck_coefficient_with_scattering_by_density_of_states_microvolt_per_K": {"300 K": [-685, -486, -291, -117], "600 K": [-790, -592, -395, -208], "900 K": [-852, -654, -456, -264]}, "seebeck_coefficient_by_axis_microvolt_per_K": {"a": {"300 K": [-748, -550, -353, -170], "600 K": [-831, -633, -435, -240], "900 K": [-865, -667, -468, -271]}, "c": {"300 K": [-742, -544, -347, -160], "600 K": [-825, -627, -429, -235], "900 K": [-872, -674, -476, -280]}}, "conductivity_over_relaxation_time_1e18_per_ohm_m_s": {"300 K": [0.015, 0.15, 1.5, 14], "600 K": [0.013, 0.13, 1.3, 12], "900 K": [0.011, 0.11, 1.1, 11]}, "conductivity_over_relaxation_time_by_axis_1e18_per_ohm_m_s": {"a": {"300 K": [0.019, 0.19, 1.9, 18], "600 K": [0.016, 0.16, 1.6, 16], "900 K": [0.014, 0.14, 1.4, 14]}, "c": {"300 K": [0.007, 0.07, 0.69, 6.4], "600 K": [0.0055, 0.055, 0.55, 5.2], "900 K": [0.0048, 0.048, 0.48, 4.7]}}, "fermi_level_above_the_conduction_band_bottom_eV": {"300 K": [-0.16, -0.1, -0.04, 0.03], "600 K": [-0.38, -0.26, -0.14, -0.01], "900 K": [-0.62, -0.44, -0.26, -0.07]}, "conductivity_mass_in_electron_masses": {"300 K": [1.8, 1.8, 1.9, 2.0], "600 K": [2.2, 2.2, 2.2, 2.3], "900 K": [2.5, 2.5, 2.5, 2.6]}, "seebeck_mass_in_electron_masses": {"300 K": [7.1, 7.1, 7.1, 7.3], "600 K": [6.8, 6.8, 6.8, 6.7], "900 K": [6.0, 6.0, 6.0, 5.8]}, "highest_power_factor_over_relaxation_time_1e10_W_per_m_K2_s": {"300 K": 41, "600 K": 70, "900 K": 81}, "doping_at_that_power_factor_per_cm3": {"300 K": 1e+21, "600 K": 1e+21, "900 K": 1e+21}, "seebeck_coefficient_at_that_power_factor_microvolt_per_K": {"300 K": -169, "600 K": -239, "900 K": -272}, "gap_of_these_bands_eV": 6.02}, "ground_state": {"method": "r²SCAN", "program": "dft", "energy_above_hull_meV_per_atom": 37, "magnetic_order": "none"}, "notes_on_the_results": {"notes": ["The bands are r²SCAN's, corrected by a fit to HSE06's own levels at 44 k-points. Near the edges the fit misses a point that is left out of it by about 4 meV, on average.", "The bands have a gap of 6.02 eV, against a gap of 4.75 eV in r²SCAN with spin–orbit coupling.", "Within 0.3 eV of their bottom, the conduction bands have minima at a point near k = (0.29, 0.29, 0) (6 valleys) and at a point near k = (0.37, 0.26, 0.5) (6 valleys, 0.06 eV higher). Here k is in the reciprocal axes of the conventional cell. Valleys with a barrier of under 15 meV between them count as one.", "The highest power factor is sought among the dopings of 10¹⁷ to 10²¹ per cm³ that give the coefficient the carriers' own sign, and leave the Fermi level within 0.5 eV of the gap. At 300, 600 and 900 K it is still rising at one of those limits.", "The remaining notes are on the crystal's structure and ground state.", "The crystal lies 37 meV per atom above another structure of this formula, a measured one (COD 4501808) in space group Ia-3."]}, "run_times": {"this_property": ["r²SCAN+SOC single point with band energies, 4 runs (10 atoms, 108 k-points): from 6 s (bands at 23 k-points) to 15 s (bands at 100 k-points) on 16 vCPUs, summing to 43 s.", "r²SCAN+SOC single point with band energies, 2 runs (10 atoms, 108 k-points): 10 s (bands at 3 k-points) and 11 s (bands at 10 k-points) on 4 vCPUs.", "Gaussian-process model of a hybrid's correction to the bands, 3 runs: 1 to 2 s each on 4 vCPUs (AMD EPYC), summing to 4 s.", "HSE06+SOC single point with band energies, 2 runs (10 atoms, 50 k-points, light settings): 89 s (bands at 15 k-points) and 99 s (bands at 19 k-points) on 16 vCPUs (AMD EPYC).", "BoltzTraP2, band interpolation and Boltzmann transport (10 atoms, 11 bands, 220 irreducible k-points): 9 s on 4 vCPUs (AMD EPYC).", "BoltzTraP2, band interpolation and search for valleys (10 atoms, 11 bands, 220 irreducible k-points): 3 s on 4 vCPUs (AMD EPYC).", "Together these used 64 vCPU-minutes."]}}